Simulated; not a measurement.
{"formula": "InGa2CrS6", "space_group": "C2/c", "property": "phonon spectrum", "method": {"name": "harmonic phonons by finite displacements in r²SCAN", "program": "The DFT code for the forces and phonopy 4.13 for the interpolation, with our own scripts for the force constants and sums", "known_error": "In our tests of r²SCAN on magnetic insulators, mostly with a U, the highest optical frequency at Γ, without any longitudinal shift, was typically 1% from the measured one and at worst 35% (17 crystals), and the entropy, which lacks the spins' part, up to 22% too low (4)."}, "notes": ["The force constants are from frozen waves at 8 distinct wavevectors, on a superlattice that is at least 12 Å across.", "Its magnetic state has less symmetry than its space group, as has any distortion that comes with it, which can split modes, and where it makes two kinds of one named point, the softer is listed.", "The LO–TO splitting is from Born charges and ε∞ found by perturbation theory with PBEsol+U, on the crystal as relaxed in PBEsol+U, with a U of 2.8 eV on Cr, so the longitudinal modes and the highest frequency are less sure than the rest.", "The optical frequencies at Γ are without the shift of the longitudinal modes.", "The sums over the modes are given whether or not the crystal survives to each temperature, and leave out anharmonicity, thermal expansion and the spins' part.", "An instability between the calculated wavevectors could be missed, as could a weak one to a uniform strain.", "The Debye temperature is that of a Debye spectrum with the same mean frequency, and can lie far from the usual one, which rests on the sound waves.", "The dispersion's lines are in the reciprocal axes of the conventional cell, and run from Γ up to the wave that doubles the primitive cell. A point with * is interpolated, which is least sure for the lowest branches, and can make a real mode imaginary. At ζ = 0 the longitudinal modes have their shift for that direction. The moments make some equivalent directions unlike. Each line is only one of those, and its indices don't say which.", "Wavevectors q are in the reciprocal axes of the conventional cell.", "The remaining notes are on the crystal's structure and ground state.", "r²SCAN can choose the wrong magnetic order, or give one to a crystal that really has none."], "caution": "The crystal's structure or ground state is in some doubt; see the notes after the results.", "structure": {"cell": {"a": 11.912, "b": 10.943, "c": 6.369, "beta": 101.62}, "sites": [["In", "4e", 0, 0.2309, 0.25], ["Ga", "8f", 0.191, 0.0947, 0.8001], ["Cr", "4e", 0, 0.5887, 0.25], ["S", "8f", 0.1086, 0.4201, 0.1161], ["S", "8f", 0.1262, 0.2677, 0.6232], ["S", "8f", 0.132, 0.0765, 0.1128]], "relaxed_in": "r²SCAN", "starting_structure": "a calculated one from the Alexandria database"}, "values": {"has_imaginary_modes": false, "highest_frequency_cm-1": 410, "optical_frequencies_at_gamma_cm-1": [59, 64, 66, 72, 81, 82, 96, 105, 105, 109, 114, 114, 122, 124, 130, 133, 145, 150, 172, 179, 187, 188, 189, 201, 211, 222, 227, 230, 233, 237, 250, 251, 255, 257, 272, 277, 282, 283, 284, 302, 303, 323, 326, 330, 334, 352, 354, 359, 369, 372, 374, 376, 382, 384, 384, 391, 398], "highest_longitudinal_frequency_at_gamma_cm-1": 410, "frequencies_at_zone_boundary_cm-1": {"q = (1, 0, 0)": [35, 53, 57, 64, 68, 78, 81, 86, 89, 89, 97, 104, 114, 117, 124, 133, 135, 138, 139, 143, 149, 156, 165, 177, 187, 191, 195, 212, 213, 216, 218, 237, 241, 250, 251, 253, 259, 276, 281, 281, 284, 290, 305, 307, 326, 328, 332, 352, 357, 358, 363, 368, 371, 376, 381, 383, 386, 389, 396, 399], "q = (1/2, 1/2, 1/2)": [42, 62, 68, 71, 78, 80, 84, 84, 85, 91, 99, 100, 107, 111, 122, 124, 133, 135, 142, 146, 155, 164, 172, 174, 178, 182, 199, 203, 216, 227, 228, 236, 236, 244, 246, 252, 265, 265, 278, 281, 284, 285, 314, 316, 323, 328, 341, 343, 356, 356, 357, 362, 373, 373, 380, 383, 390, 391, 396, 399], "q = (1/2, 1/2, 0)": [47, 47, 54, 59, 65, 68, 80, 82, 94, 97, 101, 104, 106, 115, 123, 127, 128, 129, 134, 142, 143, 162, 169, 179, 183, 197, 206, 210, 216, 217, 233, 236, 240, 244, 250, 256, 262, 278, 279, 281, 282, 289, 298, 308, 326, 331, 333, 341, 353, 354, 363, 372, 372, 377, 379, 383, 385, 390, 391, 408], "q = (0, 0, 1/2)": [47, 47, 66, 66, 71, 71, 84, 84, 91, 91, 99, 99, 110, 110, 124, 124, 132, 132, 140, 140, 154, 154, 174, 174, 185, 185, 202, 202, 228, 229, 232, 232, 243, 243, 246, 246, 267, 267, 272, 273, 285, 285, 315, 315, 330, 330, 341, 341, 356, 356, 357, 357, 374, 374, 380, 380, 389, 389, 400, 400], "q = (1, 0, 1/2)": [61, 61, 73, 73, 75, 75, 81, 81, 90, 90, 101, 101, 110, 110, 121, 121, 131, 131, 144, 144, 165, 165, 173, 173, 181, 181, 206, 206, 212, 212, 230, 231, 242, 242, 245, 245, 266, 266, 276, 276, 289, 289, 313, 314, 326, 326, 343, 343, 355, 355, 363, 363, 377, 377, 380, 380, 390, 390, 397, 397]}, "dispersion_cm-1": {"(ζ, 0, 0)": {"ζ = 0": [0, 0, 0, 59, 66, 72, 81, 82, 83, 97, 105, 105, 109, 114, 115, 122, 124, 130, 133, 145, 154, 172, 179, 188, 189, 189, 201, 211, 222, 227, 230, 234, 237, 250, 254, 255, 257, 272, 278, 282, 283, 284, 302, 304, 326, 330, 334, 348, 354, 359, 360, 369, 372, 376, 378, 382, 384, 385, 391, 398], "ζ = 1/2*": [39, 41, 54, 57, 70, 74, 80, 82, 84, 95, 99, 101, 109, 114, 120, 127, 129, 131, 140, 143, 151, 163, 174, 183, 185, 194, 200, 209, 216, 219, 231, 236, 239, 250, 250, 255, 258, 276, 278, 279, 283, 287, 304, 306, 326, 331, 331, 350, 355, 357, 363, 370, 371, 376, 379, 383, 385, 389, 391, 399], "ζ = 1": [35, 53, 57, 64, 68, 78, 81, 86, 89, 89, 97, 104, 114, 117, 124, 133, 135, 138, 139, 143, 149, 156, 165, 177, 187, 191, 195, 212, 213, 216, 218, 237, 241, 250, 251, 253, 259, 276, 281, 281, 284, 290, 305, 307, 326, 328, 332, 352, 357, 358, 363, 368, 371, 376, 381, 383, 386, 389, 396, 399]}, "(0, ζ, 0)": {"ζ = 0": [0, 0, 0, 59, 64, 71, 72, 81, 82, 96, 105, 105, 111, 114, 114, 122, 124, 130, 133, 145, 150, 172, 180, 187, 189, 189, 201, 211, 223, 227, 230, 233, 237, 251, 251, 255, 257, 277, 282, 283, 284, 291, 302, 303, 323, 329, 330, 334, 352, 354, 359, 369, 372, 374, 382, 384, 385, 390, 391, 410], "ζ = 1/2*": [39, 45, 52, 62, 70, 73, 75, 76, 84, 94, 105, 106, 112, 113, 115, 125, 130, 132, 139, 140, 156, 157, 168, 180, 186, 198, 200, 212, 217, 223, 225, 235, 240, 243, 250, 259, 261, 275, 282, 284, 285, 291, 298, 305, 325, 328, 333, 342, 351, 354, 363, 373, 373, 375, 380, 383, 385, 390, 391, 409], "ζ = 1": [35, 53, 57, 64, 68, 78, 81, 86, 89, 89, 97, 104, 114, 117, 124, 133, 135, 138, 139, 143, 149, 156, 165, 177, 187, 191, 195, 212, 213, 216, 218, 237, 241, 250, 251, 253, 259, 276, 281, 281, 284, 290, 305, 307, 326, 328, 332, 352, 357, 358, 363, 368, 371, 376, 381, 383, 386, 389, 396, 399]}, "(0, 0, ζ)": {"ζ = 0": [0, 0, 0, 59, 66, 67, 72, 81, 82, 98, 105, 105, 109, 114, 116, 122, 124, 130, 133, 145, 152, 172, 179, 189, 189, 189, 201, 211, 222, 227, 230, 233, 237, 250, 251, 255, 257, 272, 279, 282, 283, 284, 302, 312, 323, 326, 330, 334, 354, 359, 365, 369, 372, 376, 378, 382, 385, 391, 398, 398], "ζ = 1/4*": [41, 41, 53, 56, 69, 74, 78, 79, 84, 96, 99, 102, 107, 111, 116, 122, 128, 131, 132, 147, 150, 165, 178, 181, 188, 193, 199, 203, 224, 230, 234, 236, 242, 246, 248, 249, 256, 270, 272, 276, 286, 288, 312, 314, 324, 329, 336, 337, 355, 357, 359, 364, 371, 377, 379, 380, 386, 391, 398, 399], "ζ = 1/2": [47, 47, 66, 66, 71, 71, 84, 84, 91, 91, 99, 99, 110, 110, 124, 124, 132, 132, 140, 140, 154, 154, 174, 174, 185, 185, 202, 202, 228, 229, 232, 232, 243, 243, 246, 246, 267, 267, 272, 273, 285, 285, 315, 315, 330, 330, 341, 341, 356, 356, 357, 357, 374, 374, 380, 380, 389, 389, 400, 400]}}, "density_of_states": {"bin_width_cm-1": 25, "percent_of_modes": [0, 2, 7, 9, 8, 8, 5, 5, 5, 9, 5, 7, 4, 6, 9, 10, 1]}, "mean_frequency_cm-1": 223, "mean_frequency_by_element_cm-1": {"In": 117, "Ga": 181, "Cr": 220, "S": 256}, "debye_temperature_of_the_mean_frequency_K": 428, "widest_gap_cm-1": 0, "zero_point_energy_meV_per_atom": 41.5, "vibrational_free_energy_meV_per_atom": {"50 K": 41, "100 K": 38, "200 K": 23, "298 K": -2, "600 K": -119, "1000 K": -333}, "vibrational_entropy_J_per_K_mol_atoms": {"50 K": 2.8, "100 K": 8.8, "200 K": 20.0, "298 K": 28.4, "600 K": 44.8, "1000 K": 57.3}, "isochoric_heat_capacity_J_per_K_mol_atoms": {"50 K": 5.4, "100 K": 12.3, "200 K": 19.7, "298 K": 22.3, "600 K": 24.2, "1000 K": 24.7}, "isochoric_specific_heat_at_298_K_J_per_g_K": 0.447, "mean_on_site_force_constant_N_per_m": {"In": 125, "Ga": 178, "Cr": 168, "S": 145}, "rms_displacement_along_one_axis_at_298_K_Å": {"In": 0.1, "Ga": 0.091, "Cr": 0.078, "S": 0.105}, "rms_displacement_along_one_axis_at_0_K_Å": {"In": 0.041, "Ga": 0.043, "Cr": 0.042, "S": 0.053}, "rms_displacement_by_axis_at_298_K_Å": {"In": {"a": 0.11, "b": 0.096, "c": 0.092}, "Ga": {"a": 0.091, "b": 0.091, "c": 0.091}, "Cr": {"a": 0.082, "b": 0.078, "c": 0.076}, "S": {"a": 0.115, "b": 0.102, "c": 0.092}}}, "ground_state": {"method": "r²SCAN", "program": "dft", "energy_above_hull_meV_per_atom": 48, "magnetic_order": "antiferromagnetic"}, "notes_on_the_results": {"notes": ["The zone's boundary is listed only where a wave doubles the cell. The softest mode there has 70% of its kinetic energy on S and 27% on In. S moves furthest.", "The spectrum has no gap wider than 6 cm⁻¹.", "The forces are those of its calculated antiferromagnetic order at 0 K.", "The remaining notes are on the crystal's structure and ground state.", "Without a U, the gap in r²SCAN of a compound with moments on an open d shell can be several times too narrow."]}, "run_times": {"this_property": ["r²SCAN single point, 271 runs (spin-polarised): from 40 s (40 atoms, 32 k-points) to 2.7 min (80 atoms, 16 k-points) on 16 vCPUs (AMD EPYC), summing to 7.7 h.", "PBEsol+U single point, 3 runs (40 atoms, spin-polarised): from 10 s (12 k-points) to 43 s (64 k-points) on 16 vCPUs (AMD EPYC), summing to 86 s.", "PBEsol+U relaxation (40 atoms, 30 k-points, spin-polarised, 7 steps): 44 s on 16 vCPUs (AMD EPYC).", "PBEsol+U single point with band energies, 4 runs (40 atoms, 48 k-points, spin-polarised): from 37 s (bands at 15 k-points) to 2.5 min (bands at 139 k-points) on 16 vCPUs (AMD EPYC), summing to 5.3 min.", "PBEsol+U DFPT permittivity and Born charges with their ground state (40 atoms, 32 k-points, further k-points of its own for the field's response, spin-polarised): 5.4 min on 16 vCPUs (AMD EPYC).", "phonopy, phonon spectrum and thermal properties from given force constants (20 atoms): 7 s on 4 vCPUs (AMD EPYC).", "phonopy, phonon density of states from given force constants (20 atoms): 3 s on 4 vCPUs (AMD EPYC).", "phonopy, phonon dispersion from given force constants (20 atoms): 2 s on 4 vCPUs (AMD EPYC).", "Together these used 127 vCPU-hours."]}}